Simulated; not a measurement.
{"formula": "Ba2Pd3ZnSn4", "space_group": "P-4m2", "property": "relaxed structure and formation energy", "method": {"name": "r²SCAN", "program": "dft", "known_error": "On alloys and other crystals with few anions or none in our tests, it missed measured formation enthalpies by 0.05 eV per atom and volumes by 1.5% on average. Its competing phases and elements may have used any of our builds. Put on one zero, their energies agreed within 0.13 meV per atom in nine of ten, but about one magnetic run in fifty ended in another state."}, "notes": ["A learned potential took the relaxation's first steps, and DFT finished it. No distortion of lower symmetry was looked for, except any that an order of spins or orbitals brings, so the crystal may be unstable against one.", "The values with spin–orbit coupling rest on a further run, with no atom moved. All the others leave it out.", "The hull is built from a list of measured and predicted phases of these elements, in the same method. Most of those were relaxed by a learned potential and then loosely by DFT, which in a few left the potential's cell as it was.", "In our tests the cohesive energies of 22 transition metals missed by 0.4 eV per atom on average, and a compound carries its elements' errors in proportion.", "The states at the Fermi level are averaged over about 0.1 eV.", "A label such as Pd1 counts that element's sites, in the structure's order.", "Our list of phases has no other structure of this formula, so none was compared.", "r²SCAN puts grey tin, the reference for Sn, about 0.1 eV per atom too far below white tin, the metal (against the real difference in Mehl et al., arXiv:2010.07168). So a metal's formation energy can be about 0.1 eV too high for each Sn atom, as our fit to measured intermetallics also finds, with a wide scatter. That changes its energy above the hull only where elemental Sn is a competing phase."], "structure": {"cell": {"a": 4.73, "c": 11.019}, "sites": [["Ba", "2g", 0, 0.5, 0.2458], ["Pd", "1a", 0, 0, 0], ["Pd", "2g", 0, 0.5, 0.6246], ["Zn", "1b", 0.5, 0.5, 0], ["Sn", "1c", 0.5, 0.5, 0.5], ["Sn", "1d", 0, 0, 0.5], ["Sn", "2g", 0, 0.5, 0.8734]], "relaxed_in": "r²SCAN", "before_relaxation": {"source": "a calculated one from the Alexandria database", "space_group": "P-4m2", "cell": {"a": 4.762, "c": 11.106}, "sites": [["Ba", "2g", 0, 0.5, 0.2455], ["Pd", "1a", 0, 0, 0], ["Pd", "2g", 0, 0.5, 0.6254], ["Zn", "1b", 0.5, 0.5, 0], ["Sn", "1c", 0.5, 0.5, 0.5], ["Sn", "1d", 0, 0, 0.5], ["Sn", "2g", 0, 0.5, 0.8723]]}}, "values": {"formation_energy_eV_per_atom": -0.678, "energy_above_hull_meV_per_atom": 40, "cohesive_energy_eV_per_atom": 3.77, "band_gap_eV": 0.0, "states_at_fermi_level_per_eV_per_atom": 0.47, "unenhanced_sommerfeld_coefficient_mJ_per_K2_per_mol_of_atoms": 1.1, "density_g_per_cm3": 7.64, "volume_Å3_per_atom": 24.65, "magnetic_order": "none", "formation_energy_with_spin_orbit_eV_per_atom": -0.675, "band_gap_with_spin_orbit_eV": 0.0, "states_at_fermi_level_with_spin_orbit_per_eV_per_atom": 0.47, "dimensions_of_bonding": 3, "is_polar": false, "nearest_neighbours_Å": {"Pd–Sn": 2.73, "Zn–Sn": 2.75, "Ba–Sn": 3.59}, "neighbours": {"Ba": "8 Sn (4 at 3.59 and 4 at 3.67 Å), 6 Pd (2 at 3.60 and 4 at 3.64 Å) and 2 Zn at 3.60 Å [1 more Sn at 4.10 Å]", "Pd1": "4 Sn at 2.75 Å, 4 Zn at 3.34 Å and 4 Ba at 3.60 Å", "Pd2": "5 Sn (4 at 2.73 and 1 at 2.74 Å) and 4 Ba at 3.64 Å", "Zn": "4 Sn at 2.75 Å, 4 Pd at 3.34 Å and 4 Ba at 3.60 Å", "Sn1 and Sn2": "4 Pd at 2.73 Å, 4 Sn at 3.34 Å and 4 Ba at 3.67 Å [distorted cuboctahedron]", "Sn3": "3 Pd (1 at 2.74 and 2 at 2.75 Å), 2 Zn at 2.75 Å and 4 Ba at 3.59 Å [1 more Ba at 4.10 Å]"}, "lowest_mixture_of_other_formulas": [{"formula": "BaPdSn2", "space_group": "Cmcm", "share_of_atoms": 0.8, "formation_energy_eV_per_atom": -0.748, "structure_is_by_analogy": true}, {"formula": "PdZn", "space_group": "P4/mmm", "share_of_atoms": 0.2, "formation_energy_eV_per_atom": -0.596, "structure_is_from": "the Materials Project"}], "energy_above_that_mixture_meV_per_atom": 40}, "notes_on_the_results": {"notes": ["The formation energy is relative to bcc Ba, fcc Pd (ferromagnetic in r²SCAN, unlike the real metal; the moments lower that metal by about 10 meV per Pd atom), hcp Zn and grey Sn.", "No lower state came from starting with parallel or opposed spins."]}, "run_times": {"relaxation_and_ground_state": ["The learned potential PET-MAD, first guess at the structure, which DFT may not use (10 atoms): 13 s on 4 vCPUs (AMD EPYC).", "r²SCAN single point, 10 runs: from 12 s (10 atoms, 128 k-points, light settings) to 48 s (20 atoms, 64 k-points, spin-polarised, light settings) on 4 vCPUs (AMD EPYC), summing to 4.6 min.", "r²SCAN single point (20 atoms, 64 k-points, spin-polarised, light settings): 17 s on 16 vCPUs (AMD EPYC).", "r²SCAN relaxation (10 atoms, 192 k-points, 5 steps): 11 s on 16 vCPUs (AMD EPYC).", "r²SCAN single point with band energies (10 atoms, 196 k-points, bands at 101 k-points): 16 s on 16 vCPUs (AMD EPYC).", "r²SCAN single point with density of states (10 atoms, 72 k-points, 576-point k-mesh for the density of states): 37 s on 4 vCPUs (AMD EPYC).", "r²SCAN+SOC single point with density of states (10 atoms, 72 k-points, 576-point k-mesh for the density of states): 26 s on 16 vCPUs (AMD EPYC).", "Together these used 40 vCPU-minutes."]}}